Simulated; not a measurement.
{"formula": "LaNiPN", "space_group": "P4/nmm", "property": "surface energy and work function", "of": {"face": "(1 0 0)", "termination": "LaNiPN, with LaNiPN at 1.91 Å beneath it as cut"}, "method": {"name": "r²SCAN on a slab", "program": "dft", "known_error": "In our r²SCAN tests, work functions were 0.2 eV too low on average and up to 0.7 (37 faces of 16 crystals), and five elements' mean surface energies within 21% of measurement; compounds' are untested."}, "notes": ["The slab has no spin, so any moment that Ni would take up at the face is left out.", "The surface stress is rough: in our test on one face of a metal, it went from 0.8 to 1.9 N/m with the mesh and the thickness.", "The cut breaks 13.0 La–La (3.82 to 3.85 Å), 13.0 La–N (2.71 Å), 13.0 La–P (3.08 Å), 6.5 La–Ni (3.27 Å), 6.5 Ni–Ni (2.70 Å) and 6.5 Ni–P (2.24 Å) bonds per nm², for the two new faces together.", "The slab is bare and stoichiometric. A learned potential (PET-OMat) chose its cut and starting positions, from which r²SCAN relaxed it. A reconstruction may have been missed, and no other thickness was tried."], "structure": {"origin_choice": 2, "cell": {"a": 3.818, "c": 8.053}, "sites": [["La", "2c", 0.25, 0.25, 0.3298], ["Ni", "2a", 0.75, 0.25, 0], ["P", "2c", 0.25, 0.25, 0.8542], ["N", "2c", 0.25, 0.25, 0.6406]], "relaxed_in": "r²SCAN", "starting_structure": "a calculated one from the Alexandria database", "slab": {"atoms": 24, "thickness_A": 11.5, "surface_cell": {"a": 3.82, "b": 8.05, "gamma": 90.0}}}, "values": {"surface_energy_J_per_m2": 1.56, "work_function_eV": 2.96, "tensile_surface_stress_averaged_over_directions_N_per_m": 0.9, "outer_atoms_move_out_from_slab_middle_A": {"La": -0.12, "Ni": -0.17, "P": 0.03, "N": -0.18}}, "ground_state": {"method": "r²SCAN", "program": "dft", "energy_above_hull_meV_per_atom": 0, "magnetic_order": "none"}, "run_times": {"this_property": ["The learned potential PET-OMat, first guess at the structure, which DFT may not use (8 atoms): 8 s on 4 vCPUs (AMD EPYC).", "The learned potential PET-OMat, screening and relaxations of candidate slabs, 3 runs (at most 112 atoms): from 22 s (1 face) to 3.2 min (13 faces) on 16 vCPUs (Intel Xeon), summing to 4.1 min.", "r²SCAN relaxation in a fixed cell, 3 runs (cell with vacuum): from 11 s (16 atoms, 100 k-points, 5 steps) to 36 s (24 atoms, 50 k-points, 6 steps) on 16 vCPUs (AMD EPYC), summing to 68 s.", "r²SCAN single point, 4 runs: from 18 s (8 atoms, 2,025 k-points) to 44 s (8 atoms, 1,995 k-points) on 4 vCPUs (AMD EPYC), summing to 2.1 min.", "r²SCAN single point, 2 runs (24 atoms, 105 k-points, cell with vacuum): 24 to 25 s each on 16 vCPUs (AMD EPYC).", "Together these used 1.8 vCPU-hours.", "These runs were for 3 cuts of its faces together."]}}